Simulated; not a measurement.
{"formula": "AlNbO4", "space_group": "Pnc2", "property": "refractive index and optical absorption", "method": {"name": "r²SCAN by independent particles, moved to HSE06's gap, without excitons, local fields, phonons or spin–orbit coupling", "program": "dft", "known_error": "In our tests on 54 crystals with direct gaps over 1.2 eV, it missed the refractive index measured below the gap by 3% on average, while Abbe numbers were about a quarter too high, and absorption near the edge was often only half the measured."}, "notes": ["The onsets share the error of HSE06's gap. In our tests on 35 oxides of early transition metals to which it gave over 4 eV, HSE06's gap was always wider than the measured one, mostly an edge of absorption, by 1.0 eV on average.", "Coordinates of k are in the reciprocal axes of the conventional cell.", "The remaining notes are on the crystal's structure and ground state.", "In a wide-gap oxide of Ti, V, Nb, Ta, Mo or W, the gap in r²SCAN is typically 0 to 15% below the measured edge of absorption, by our tests."], "values": {"refractive_index_at_long_wavelengths": 2.13, "electronic_permittivity": 4.54, "refractive_index_at_589_nm": 2.18, "refractive_index_at_589_nm_by_polarisation": {"along a": 2.23, "along b": 2.25, "along c": 2.07}, "birefringence_at_long_wavelengths": 0.164, "birefringence_at_589_nm": 0.183, "abbe_number": 30, "onset_of_direct_absorption_at_1_per_μm_eV": 4.88, "onset_above_band_gap_eV": 0.24, "onset_of_direct_absorption_at_10_per_μm_eV": 5.08, "direct_absorption_at_589_nm_per_μm": 0, "efficiency_of_an_ideal_solar_cell_0.5_μm_thick_by_direct_absorption_percent": 0.0}, "structure": {"cell": {"a": 4.82, "b": 4.601, "c": 5.459}, "sites": [["Al", "2a", 0, 0, 0], ["Nb", "2b", 0.5, 0, 0.3577], ["O", "4c", 0.1741, 0.2341, 0.2687], ["O", "4c", 0.3172, 0.7161, 0.544]], "relaxed_in": "r²SCAN", "starting_structure": "a guess, made by putting other elements into a known structure and scaling its cell"}, "ground_state": {"method": "r²SCAN", "program": "dft", "energy_above_hull_meV_per_atom": 40, "magnetic_order": "none"}, "notes_on_the_results": {"notes": ["Every transition is moved up by 1.13 eV, which makes the least direct gap 4.88 eV, as in HSE06. The band gap in HSE06 is 4.65 eV, and without phonons nothing is absorbed between the two.", "The transition across r²SCAN's least direct gap, at a point near k = (0, 0.24, 0), is weak: its Kane energy 2|p|²/m is 0.27 eV, as a mean over polarisations (0.00 along a, 0.70 along b and 0.10 along c). The first transition at that point whose mean Kane energy is 1 eV or more lies 1.19 eV higher.", "The polarisations' onsets lie close together: their spread, from where one reaches 1 per μm to where all do, is 0.04 eV.", "Up to 12 eV, the mean ε₂, smoothed by 0.1 eV, has peaks of 6.6 at 6.6 eV and 5.7 at 10.4 eV.", "The remaining notes are on the crystal's structure and ground state.", "The crystal lies 40 meV per atom above another structure of this formula, one from the Materials Project in space group C2/m."]}, "run_times": {"this_property": ["HSE06 single point with band energies (12 atoms, 54 k-points, bands at 9 k-points): 16 s on 16 vCPUs (AMD EPYC).", "r²SCAN single point with independent-particle optics (12 atoms, 150 k-points, 75-point k-mesh for the optics, 80 bands, k·p interpolation between the k-points): 37 s on 4 vCPUs (AMD EPYC).", "r²SCAN single point with independent-particle optics (12 atoms, 150 k-points, 1 k-point for the optics, 29 empty bands): 17 s on 4 vCPUs (AMD EPYC).", "Together these used 7.9 vCPU-minutes."]}}